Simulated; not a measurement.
{"formula": "Zr2Cr3Ir", "space_group": "Cmcm", "property": "magnetic ground state among collinear orders", "method": {"name": "r²SCAN", "program": "dft", "known_error": "On metals of V to Ni other than oxides and halides in our tests, it told rightly whether a magnet has a net moment or is an antiferromagnet in 82 of 96, made strong magnets' net moments 14% too large on average, and gave moments to 13 of 22 that have no magnetic order. Its competing phases and elements may have used any of our builds. Put on one zero, their energies agreed within 0.13 meV per atom in nine of ten, but about one magnetic run in fifty ended in another state."}, "notes": ["The moments are spins alone, and a site's is that within a sphere whose radius is about 0.4 of its atom's shortest bond.", "A label such as Cr2 counts that element's sites, in the structure's order.", "The values with spin–orbit coupling rest on a further run, with no atom moved and the spins started along c. All the others leave it out.", "Moments that are too large can reverse the polarisation's sign, as they do in iron.", "r²SCAN puts the magnetic metals Cr, Fe and Co too low in energy beside many of their compounds, so one that has been made can seem unstable, most of all where that element is among its competing phases.", "In our tests r²SCAN made most magnetic metals' net moments too large, a few by over half. A weak moment can be several times too large, and even a large one may not be real."], "caution": "Some of these results are doubtful; see the notes after them.", "structure": {"cell": {"a": 5.286, "b": 8.56, "c": 8.661}, "sites": [["Zr", "8f", 0, 0.3348, 0.0641], ["Cr", "4c", 0, 0.8264, 0.25], ["Cr", "8g", 0.248, 0.5859, 0.25], ["Ir", "4a", 0, 0, 0]], "relaxed_in": "r²SCAN", "starting_structure": "a calculated one, made by putting other elements into a structure from the Materials Project or the Crystallography Open Database and relaxing it with the learned potential PET-OMat"}, "values": {"magnetic_order": "ferrimagnetic", "kind_of_order_is_decided_in_this_method": true, "net_moment_μB_per_formula_unit": 1.9, "magnetisation_T": 0.23, "site_moments_μB": {"Zr": -0.21, "Cr2": 2.4, "Cr1": -2.46}, "spin_polarisation_at_fermi_level_percent": -10, "with_spin_orbit": {"sizes_of_spin_moments_μB": {"Zr": 0.2, "Cr": 2.41}, "net_spin_moment_μB_per_formula_unit": 1.91}, "without_it_on_the_same_k_points": {"sizes_of_spin_moments_μB": {"Zr": 0.21, "Cr": 2.42}, "net_spin_moment_μB_per_formula_unit": 1.9}, "list_of_orders": [{"order": "the ground state's order (spins opposed in 2/3 of the Cr–Cr pairs at 2.50 Å, 2/3 at 4.43 Å, 2/3 at 4.59 Å and none at 5.22 Å)", "energy_meV_per_magnetic_atom": -214}, {"order": "spins opposed in 2/3 of the Cr–Cr pairs at 2.50 Å, 1/3 at 4.43 Å, 2/3 at 4.59 Å and 2/3 at 5.22 Å", "energy_meV_per_magnetic_atom": -203}, {"order": "spins opposed in 2/3 of the Cr–Cr pairs at 2.50 Å, 2/3 at 4.43 Å, 2/3 at 4.59 Å and 1/3 at 5.22 Å", "energy_meV_per_magnetic_atom": -200}, {"order": "spins opposed in 2/3 of the Cr–Cr pairs at 2.50 Å, 1/3 at 4.43 Å, 1/3 at 4.59 Å and 2/3 at 5.22 Å", "energy_meV_per_magnetic_atom": -197}, {"order": "parallel spins (0.9 μB on Cr)", "energy_meV_per_magnetic_atom": 0}]}, "ground_state": {"method": "r²SCAN", "program": "dft", "energy_above_hull_meV_per_atom": 115}, "notes_on_the_results": {"notes": ["By their coarse meshes of k-points, the list's energies can be several meV off.", "The polarisation is averaged over about 0.1 eV, and is negative since it favours the minority spin.", "The crystal's relaxation began in space group P6_3/mmc with 12 atoms in the primitive cell, and didn't keep that symmetry.", "Spins are opposed in all of the Cr1–Cr2 pairs at 2.44 Å and in all at 2.59 Å.", "This is the lowest state found from 32 collinear starts. The list's distances and energies, per Cr, are from rougher runs with fewer k-points, on one structure from earlier in the search, far from the final one. With the two compared states relaxed and with the full k-points, this state lies 160 meV per Cr below parallel spins. The list leaves out further states, from −185 up.", "By our own fit to the orders' energies, the couplings compete. So a non-collinear order, which this search leaves out, is likely to be lower."]}}